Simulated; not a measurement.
{"property": "adsorption energy", "adsorbate": "CO", "adsorbate_name": "carbon monoxide", "adsorbate_formula": "CO", "surface": "amorphous SiO₂ with 4.1 OH per nm²", "series": ["Adsorption of light diatomic gases on amorphous SiO₂ with 4.1 OH per nm², changing the molecule", "Adsorption of CO on hydroxylated amorphous oxides, changing the oxide", "Adsorption of CO on hydroxylated SiO₂, changing its form and face", "Adsorption of CO on the metals, nitrides and oxides that meet in selective deposition, changing the surface", "Adsorption of CO on amorphous SiO₂, changing how the surface is ended"], "definition": "The energy of the slab with one adsorbate, less those of the relaxed clean slab and the free adsorbate, so that a negative one means binding. It has no zero-point, thermal or spin–orbit term.", "method": "Plane-wave PAW DFT, with a dipole correction and Gaussian smearing of 0.01 eV, extrapolated to none. r²SCAN+rVV10 relaxed the slabs at a cutoff of 570 eV with the Γ point. rev-vdW-DF2, RPBE-D3, HSE06-D3 and ωB97M-V are self-consistent single points on those structures, at 510 eV (570 for ωB97M-V). D3 is the dftd3 library's, with zero damping for RPBE and Becke–Johnson damping for HSE06. The free adsorbate is in a box, at Γ. The DFT code's cutoffs are the middle of a smooth edge, and its single points have its search for lower electronic states. The slab's runs have no spin, and that with the adsorbate was tested for a magnetic state.", "slab": "The slab was cut from a glass that the learned potential PET-MAD-S 1.6 quenched from the melt, and that r²SCAN+rVV10 relaxed to zero stress. Its lower part is held, and the cut bonds there are capped with H or OH. That potential chose which silanols to condense, and annealed the top, and r²SCAN+rVV10 then chose among several forms. Its cell has 60 O, 29 Si and 12 H, and one adsorbate on one side, which is 0.69 per nm².", "search": "The learned potential PET-MAD with D3 proposed poses from 80 starts and 24 further moves. DFT took a few steps in 10 trials, and went on to relax 4. The search was for the whole molecule, and didn't look for its reactions, whose products may lie much lower. Starts were put in contact, so a barrier may lie between the gas and a structure here.", "known_errors": "Against 14 measured energies of small molecules on hydroxylated silica, r²SCAN+rVV10 failed our check. It missed them by 0.51 eV on average (95% of their mean), mostly binding too strongly, and changes between like cases by 0.30 eV (326%). The other methods' errors in the energies were 83% in rev-vdW-DF2, 78% in RPBE-D3, 101% in HSE06-D3 and 93% in ωB97M-V. All but one of those cases set a powder against the best site of a small patch of glass, which has deep hollows and strained Si. They leave out additions across a Si–O bond, by a rule made after the first results. On quartz, the one crystal, r²SCAN+rVV10's error was 5%. In 76 adsorptions of molecules on silicon and, less often, its oxide and nitride, mostly weak ones, the mean differences from our values corrected to CCSD(T) were 8% (0.05 eV) for r²SCAN+rVV10, 10% for rev-vdW-DF2, 12% for ωB97M-V, 15% for RPBE-D3 and 17% for HSE06-D3. In 70 random cases, two searches that were at least as thorough as this one differed by over 0.05 eV in five (by up to 1.2 eV, or about 50%), and in a sixth only one of them found a minimum with the molecule whole. So a lower structure is missed in a few per cent or more. In 25 cases, 1.3 to 2 times the area moved the energy by 0.02 eV on average (1%), and 0.19 at most. In 27 cases on nine crystalline faces, a slab half as thick again moved it by 0.01 eV on average (1%) and 0.08 at most, but on rutile TiO₂(110) the thickness moved it by up to 0.3 eV (12%). ", "notes": ["This is one patch of 1.5 nm² of one glass, whose sites differ from each other and from other patches'. It has strained small rings, and hollows about 5 Å deep.", "The energies here count from a higher, metastable form."], "adsorption_energy_eV": {"r²SCAN+rVV10": -0.33, "rev-vdW-DF2": -0.31, "RPBE-D3": -0.32, "HSE06-D3": -0.36, "ωB97M-V": -0.31}, "agreement": "The 5 functionals agree on the sign. They span 0.05 eV, or 15% of r²SCAN+rVV10's value.", "in_r²SCAN+rVV10": {"geometry": {"about": "A bond here is a distance within 0.4 Å of the sum of two covalent radii, or 0.3 Å with H.", "binding": "No atom of it is within bonding distance of the surface, and it has no ordinary hydrogen bond.", "pair_that_comes_nearest_to_a_bond_ang": {"adsorbate C to surface H": 2.1}, "height_of_its_lowest_O_over_the_outermost_O_ang": -0.79, "its_most_changed_bonds_free_and_adsorbed_ang": {"C–O": [[1.126, 1.123]]}, "largest_move_in_the_slab_but_for_H_ang": {"O": 0.03}, "shortest_distance_to_its_periodic_images_ang": 11.26}, "parts_of_the_energy_eV": {"straining_the_slab": 0.01, "straining_the_adsorbate": 0.0, "joining_the_two_in_those_shapes": -0.34}, "rVV10's_term_within_the_whole_eV": -0.11, "bader_charges_e": {"net_on_the_adsorbate's_atoms": 0.02}, "dipole_of_the_free_adsorbate_debye": 0.18, "shift_of_the_vacuum_level_on_adsorption_eV": 0.01, "vibrations": {"about": "Harmonic and unscaled. The slab is fixed. Modes against the surface are rough, and those under 100 cm⁻¹ aren't listed.", "free_per_cm": [2196], "adsorbed_per_cm": [2225, 162, 155], "change_of_zero_point_energy_on_adsorption_eV": 0.03}, "other_relaxed_structures": [{"binding": "No atom of it is within bonding distance of the surface. It accepts 1 hydrogen bond.", "energy_from_the_same_zero_eV": -0.22}], "structure": {"about": "In Å, from the slab's nearest atom, with z along the outward normal.", "cell_ang": [[12.048, 0.0, 0.0], [-0.184, 12.041, 0.0], [0.0, 0.0, 28.0]], "adsorbate": ["C 1.52 -1.43 -0.25", "O 2.30 -2.22 -0.40"], "nearest_atoms_of_the_slab": ["H 0.00 0.00 0.00", "O -0.70 0.67 0.02", "O -0.57 -3.69 -0.03", "O 2.17 -2.72 -3.57", "O 1.92 -0.07 -3.14", "O -1.09 -2.80 -2.38", "O 3.17 -5.05 -2.52", "H -0.71 -4.22 0.76", "Si 1.52 -1.32 -4.12", "Si 2.23 -4.35 -3.64"]}}, "orbital_levels_from_the_vacuum_eV": {"about": "A thin slab's edges differ from a thick crystal's, and may be those of either face. An empty level within 1.2 eV of the vacuum is left out.", "r²SCAN+rVV10": {"clean_slab_over_the_whole_zone": {"highest_filled": -8.15, "lowest_empty": -1.94}, "free_adsorbate": {"highest_filled": -9.43, "lowest_empty": -1.61}, "with_the_adsorbate_on_the_mesh": {"highest_filled": -8.17, "lowest_empty": -2.38, "shares_of_those_on_the_adsorbate": [0.0, 0.88]}}, "HSE06": {"clean_slab_over_the_whole_zone": {"highest_filled": -9.09, "lowest_empty": -1.75}, "free_adsorbate": {"highest_filled": -10.32}, "with_the_adsorbate_on_the_mesh": {"highest_filled": -9.11, "lowest_empty": -1.8, "shares_of_those_on_the_adsorbate": [0.0, 0.73]}}}, "runs_below": "They are those on the slab with its adsorbate, and any that ran out of memory. The references' had like inputs, and are left out with their warnings. The first steps were stopped after six on purpose, which the DFT code can call a failure.", "run_times": ["search for poses with the learned potential PET-MAD-S 1.6.0 and D3 (103 atoms): 1,435 s on 16 vCPUs (AMD EPYC).", "r²SCAN+rVV10 first steps from several poses in the DFT code, 3 runs (103 atoms): 127 to 390 s each on 8 vCPUs (AMD EPYC).", "r²SCAN+rVV10 relaxation, 4 runs (103 atoms): 84 to 130 s each on 8 vCPUs (AMD EPYC).", "r²SCAN+rVV10 forces at displaced structures, for vibrations, in the DFT code (103 atoms): 362 s on 8 vCPUs (AMD EPYC).", "r²SCAN+rVV10 single point, 2 runs (103 atoms): 130 to 193 s each on 8 vCPUs (AMD EPYC, Intel Xeon).", "rev-vdW-DF2 and RPBE single points (103 atoms): 45 s on 8 vCPUs (AMD EPYC).", "HSE06 single point (103 atoms): 13 s on one H200.", "ωB97M-V single point (103 atoms): 16 s on one H200."]}